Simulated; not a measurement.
{"formula": "C6H6KNaO7", "space_group": "P-1", "property": "Seebeck coefficient against doping and temperature", "of": {"carriers": "electrons"}, "method": {"name": "Boltzmann equation at a constant relaxation time, on HSE06's bands with spin–orbit coupling, as our own script fitted them to its levels and r²SCAN's", "program": "The DFT code and BoltzTraP2 26.3.1", "known_error": "In our only tests with gaps over 1 eV in r²SCAN, on three oxides and TiCoSb, whose gaps reach 2.2 eV, it fell short of all 14 measured coefficients, typically by a third. Our checks add no k-points between the lines that a note describes, so a value can occasionally be off by several times what they show, above all where many bands cross near an edge, as in a supercell."}, "notes": ["Each mass is that of one parabolic band with as many electrons and the same conductivity or Seebeck coefficient.", "The values without an axis are for grains of all orientations side by side. In so low a symmetry the axes are the conductivity's principal ones, which are found anew at each doping and temperature.", "While one sign of carrier conducts, the coefficient depends on how the relaxation time changes with energy, and not on its length. The second set of values has scattering in proportion to the density of states, which in doped crystals missed measurements by more, nearly always falling short, and sometimes had the wrong sign.", "Doping only moves the Fermi level in the static crystal's bands, which is crude at 10²¹ per cm³. Phonon drag and polarons are left out, and whether the crystal can be so doped or so heated isn't calculated.", "The remaining notes are on the crystal's structure and ground state.", "The gap in r²SCAN+rVV10 is typically 20 to 30% too narrow, by our tests."], "caution": "Some of these results are doubtful; see the notes after them.", "values": {"net_doping_per_cm3": [1e+18, 1e+19, 1e+20, 1e+21], "seebeck_coefficient_microvolt_per_K": {"300 K": [-707, -509, -311, -115], "600 K": [-765, -567, -368, -172], "900 K": [-800, -602, -404, -207]}, "seebeck_coefficient_with_scattering_by_density_of_states_microvolt_per_K": {"300 K": [-684, -486, -289, -111], "600 K": [-768, -570, -372, -182], "900 K": [-810, -612, -414, -219]}, "seebeck_coefficient_by_axis_microvolt_per_K": {"best conducting": {"300 K": [-700, -502, -303, -106], "600 K": [-760, -561, -363, -169], "900 K": [-797, -598, -400, -204]}, "second": {"300 K": [-705, -506, -308, -109], "600 K": [-766, -568, -369, -172], "900 K": [-801, -602, -404, -205]}, "third": {"300 K": [-748, -550, -353, -156], "600 K": [-785, -586, -387, -180], "900 K": [-812, -613, -415, -217]}}, "conductivity_over_relaxation_time_1e18_per_ohm_m_s": {"300 K": [0.0027, 0.027, 0.27, 2.1], "600 K": [0.0017, 0.017, 0.17, 1.5], "900 K": [0.0013, 0.013, 0.13, 1.2]}, "conductivity_over_relaxation_time_by_axis_1e18_per_ohm_m_s": {"best conducting": {"300 K": [0.0053, 0.053, 0.51, 3.9], "600 K": [0.0031, 0.031, 0.3, 2.6], "900 K": [0.0024, 0.024, 0.24, 2.2]}, "second": {"300 K": [0.0019, 0.019, 0.18, 1.4], "600 K": [0.0011, 0.011, 0.11, 0.98], "900 K": [0.0009, 0.009, 0.089, 0.81]}, "third": {"300 K": [0.001, 0.01, 0.1, 0.96], "600 K": [0.00086, 0.0086, 0.085, 0.77], "900 K": [0.00072, 0.0072, 0.071, 0.66]}}, "fermi_level_above_the_conduction_band_bottom_eV": {"300 K": [-0.17, -0.11, -0.04, 0.03], "600 K": [-0.38, -0.26, -0.14, -0.01], "900 K": [-0.6, -0.42, -0.24, -0.05]}, "conductivity_mass_in_electron_masses": {"300 K": [10, 10, 11, 13], "600 K": [17, 17, 17, 19], "900 K": [21, 21, 21, 23]}, "seebeck_mass_in_electron_masses": {"300 K": [5.2, 5.2, 5.2, 4.3], "600 K": [4.1, 4.1, 4.1, 3.7], "900 K": [3.6, 3.6, 3.6, 3.4]}, "highest_power_factor_over_relaxation_time_1e10_W_per_m_K2_s": {"300 K": 3.6, "600 K": 4.4, "900 K": 5.2}, "doping_at_that_power_factor_per_cm3": {"300 K": 4e+20, "600 K": 8e+20, "900 K": 1e+21}, "seebeck_coefficient_at_that_power_factor_microvolt_per_K": {"300 K": -193, "600 K": -191, "900 K": -207}, "gap_of_these_bands_eV": 6.5}, "structure": {"cell": {"a": 5.808, "b": 8.194, "c": 10.039, "alpha": 72.94, "beta": 76.57, "gamma": 71.22}, "sites": [["K", "2i", 0.1904, 0.2036, 0.7125], ["Na", "2i", 0.2645, 0.8768, 0.5531], ["H", "1a", 0, 0, 0], ["H", "1h", 0.5, 0.5, 0.5], ["H", "2i", 0.0928, 0.5966, 0.6584], ["H", "2i", 0.2002, 0.3861, 0.0022], ["H", "2i", 0.412, 0.6375, 0.8305], ["H", "2i", 0.3655, 0.558, 0.0981], ["H", "2i", 0.4351, 0.2019, 0.0668], ["C", "2i", 0.0892, 0.1518, 0.107], ["C", "2i", 0.2143, 0.3456, 0.2229], ["C", "2i", 0.2431, 0.275, 0.0933], ["C", "2i", 0.2517, 0.1899, 0.354], ["C", "2i", 0.4079, 0.533, 0.3073], ["C", "2i", 0.4046, 0.451, 0.1916], ["O", "2i", 0.0259, 0.5385, 0.7525], ["O", "2i", 0.0421, 0.8975, 0.7818], ["O", "2i", 0.1114, 0.1044, 0.9919], ["O", "2i", 0.0817, 0.1971, 0.4588], ["O", "2i", 0.3541, 0.6947, 0.2919], ["O", "2i", 0.4451, 0.0663, 0.349], ["O", "2i", 0.4796, 0.419, 0.4222]], "relaxed_in": "r²SCAN+rVV10", "starting_structure": "a measured one from the Crystallography Open Database"}, "ground_state": {"method": "r²SCAN+rVV10", "program": "dft", "energy_above_hull_meV_per_atom": 121, "magnetic_order": "none"}, "notes_on_the_results": {"notes": ["The electrons are so heavy that they may hop rather than move in bands, which the calculation assumes.", "The bands are r²SCAN's, corrected by a fit to HSE06's own levels at 37 k-points. Near the edges the fit misses a point that is left out of it by about 2 meV, on average.", "The bands have a gap of 6.50 eV, against a gap of 5.18 eV in r²SCAN with spin–orbit coupling.", "Within 0.3 eV of their bottom, the conduction bands have minima at the zone-boundary point k = (0.5, 0.5, 0) (one valley) and at the zone-boundary point k = (0.5, 0.5, 0.5) (one valley, 0.14 eV higher). Here k is in the reciprocal axes of the conventional cell. Valleys with a barrier of under 15 meV between them count as one. Where two bands cross, the interpolation can make the crossing look like a valley.", "The sums count the calculated bands' states within 1.2 eV of the band edges, with BoltzTraP2's limit on the Fermi function's argument (fd._FD_XMAX) set to 60. For the second set, our script finds the mean squared velocity at each energy in bins of 0.005 meV, on up to eight randomly shifted k-meshes.", "BoltzTraP2 interpolated the bands from 813 k-points that symmetry leaves distinct, and misses further points near the edges by about 1 meV. The crystal's lattice planes lie up to 9.5 Å apart, so each k-point near a band edge was put on a line of 12 across the zone, at right angles to those planes. As a check, the sums were repeated with lines of half as many, and with a Fourier series that is smoother from one line to the next, each time with other random shifts. That changes the given tables of Seebeck coefficients and conductivities by 1% or less, with a coefficient's size taken as at least 86 μV/K and at most 500.", "The highest power factor is sought among the dopings of 10¹⁷ to 10²¹ per cm³ that give the coefficient the carriers' own sign, and leave the Fermi level within 0.5 eV of the gap. At 900 K it is still rising at one of those limits.", "The remaining notes are on the crystal's structure and ground state.", "Its volume ends 5% smaller than in the measured structure from which it began."]}, "run_times": {"this_property": ["r²SCAN single point, 2 runs (42 atoms): 10 s (24 k-points) and 21 s (105 k-points) on 16 vCPUs (AMD EPYC).", "r²SCAN single point with band energies, 3 runs (42 atoms, 24 k-points): from 13 s (bands at 30 k-points) to 20 s (bands at 75 k-points) on 16 vCPUs (AMD EPYC), summing to 52 s.", "r²SCAN+SOC single point with band energies, 7 runs (42 atoms, 24 k-points): from 11 s (bands at 8 k-points) to 94 s (bands at 75 k-points) on 16 vCPUs, summing to 6.4 min.", "Gaussian-process model of a hybrid's correction to the bands, 3 runs: 2 to 3 s each on 4 vCPUs (AMD EPYC), summing to 8 s.", "HSE06+SOC single point with band energies, 4 runs (42 atoms, 12 k-points, light settings): from 73 s (bands at 6 k-points) to 2.7 min (bands at 9 k-points) on 32 vCPUs (Intel Xeon), summing to 7.4 min.", "r²SCAN+SOC single point with band energies, 7 runs (42 atoms, 24 k-points): from 68 s to 5.4 min (both of those: bands at 72 k-points) on 16 vCPUs (Intel Xeon), summing to 18 min.", "BoltzTraP2, band interpolation and Boltzmann transport, 3 runs (42 atoms, 20 bands): from 30 s (813 irreducible k-points) to 32 s (408 irreducible k-points) on 4 vCPUs (AMD EPYC), summing to 93 s.", "BoltzTraP2, band interpolation and search for valleys (42 atoms, 20 bands, 312 irreducible k-points): 3 s on 4 vCPUs (AMD EPYC).", "Together these used 11 vCPU-hours."]}}